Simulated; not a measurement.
{"material": "amorphous SiO₂/largely crystalline HfO₂ with an oxide layer of 50% Rb and 50% Ta", "family": "dipole layers between amorphous silica and largely crystalline hafnia", "design": {"dopant": "Rb", "codopant": "Ta", "share": 50}, "added_cations_1e14_per_cm2": {"Rb": 3.63, "Ta": 3.63}, "method": "Learned potentials made this structure. NEP89 quenched the two films, and PET-MAD relaxed them, and then, with every mass set to 25 u, melted the middle of the stack at 5000 K, held it at 3200 K for 4.5 ps, cooled it to 1400 K in 9 ps and then to 100 K, and relaxed it. r²SCAN at 500 eV (PAW, Γ point, dipole correction) then relaxed it for up to 12 steps, towards 0.12 eV/Å. Atoms tagged 0 stayed where the potentials put them, and those tagged 2 moved as one body. The undoped stacks' and crystalline oxides' values were calculated beforehand in the DFT code, with the same PAW files. A threshold shift is the vacuum step of a blank, which is the same stack with a layer of HfO₂, less this stack's.", "check_against_measurements": "This method missed its check: for six elements, differences between mean shifts were 0.32 V off, where 0.25 was allowed and predicting no change gives 0.44. That supports a large change's direction, and not its size. The other quantities are unchecked. No measured shift was compared for Rb.", "limits": "There is no silicon channel, gate metal or fixed charge, and the layer was put at the interface by hand. The potentials have no explicit long-range electrostatics. PET-MAD's energies favour large dipoles more than r²SCAN's do, so it probably exaggerates differences between layers. The slab's free faces can set its gap. The melt's height is fixed by an assumed volume for each oxide, which the added thickness mostly repeats.", "note": "This is one small glass. Its step scatters from glass to glass by 0.6 to 1.2 V, depending on the layer, so only the mean of many is a prediction. A state's shares are as the DFT code divides it among the atoms, and another division would give other shares.", "zero_of_the_shifts": "The blank only adds HfO₂ to HfO₂, which should shift nothing, yet its vacuum step lies 0.26 ± 0.05 V from that of the stack with no layer, for an unknown cause. So the zero of these shifts is unsure by about that much, and those from the blank were mostly more negative than the measured ones.", "threshold_shift_of_all_cells_V": {"mean": -1.18, "standard_error": 0.084, "cells": 128, "mean_from_the_stack_with_no_layer": -0.916}, "r2SCAN": {"vacuum_step_hafnia_less_silica_eV": 0.007, "slab_gap_eV": 3.9, "highest_filled_state_shares": {"O": 0.96, "Si": 0.0, "Hf": 0.02, "Ta": 0.01, "Rb": 0.0}, "lowest_empty_state_shares": {"O": 0.69, "Si": 0.28, "Hf": 0.0, "Ta": 0.0, "Rb": 0.03}, "threshold_shift_V": -0.975, "largest_force_left_eV_per_angstrom": 0.575, "dopants": {"Rb": {"effective_coordination_number": 5.47, "oxygen_bond_angstrom": 2.951, "share_of_its_oxygens_on_Si": 0.28, "share_of_its_oxygens_on_Hf": 0.5}, "Ta": {"effective_coordination_number": 4.65, "oxygen_bond_angstrom": 1.911, "share_of_its_oxygens_on_Si": 0.06, "share_of_its_oxygens_on_Hf": 0.65}}, "Si_O_Si_bridges": 47, "oxygens_on_one_Si": 2, "O_O_bonds": 0}, "structure_from_the_learned_potentials": {"cell_angstrom": [10.5, 10.5, 30.0], "elements": "O O O Si O O Si O O Si Si Si O O Si Si O Si O Si O Si Si Si O O Si O Si O O O Si Si O O Si O O Si O O Si O O O O O O O O O O Si O Si Si O O Si O O O O O O O O Si O O O O Hf Hf O O O O O O O O Hf Hf O O Hf O O O Hf O O O O Hf Hf O O O O Hf O Hf O O O Hf O Hf Hf O O O O O Hf Hf Hf O O O Hf Hf O O Hf O Hf O O O Hf O Hf O O O O Hf O Hf O O O Ta Rb O O Ta O Rb Ta Rb Ta O O Rb O O O O O", "tags": "01101111001111000100001000001101110101111011110100001100111001111000101021211221222121121211111111222211122221221211122112212211122222112112221111111111111111111111", "positions_angstrom": [[9.99, 1.163, 5.493], [7.026, 1.202, 11.041], [8.454, 2.859, 12.467], [6.334, 0.602, 7.283], [10.185, 8.273, 9.464], [9.884, 5.019, 11.949], [9.919, 3.38, 11.934], [0.925, 9.71, 11.282], [8.33, 4.993, 7.986], [7.31, 4.896, 9.25], [10.471, 1.636, 9.37], [3.96, 8.664, 9.75], [9.173, 7.863, 11.758], [3.291, 3.431, 12.619], [10.016, 8.405, 7.874], [2.273, 7.023, 7.103], [2.165, 5.665, 6.205], [7.687, 7.61, 11.094], [5.89, 4.426, 8.569], [10.462, 2.546, 6.282], [2.137, 4.033, 8.274], [7.879, 7.685, 6.06], [4.398, 4.304, 11.81], [8.198, 4.75, 6.369], [9.816, 9.944, 7.373], [5.176, 10.099, 6.731], [4.969, 8.501, 6.953], [7.59, 0.715, 6.264], [7.183, 2.769, 11.424], [7.449, 6.33, 10.074], [8.616, 7.689, 7.497], [5.776, 3.405, 11.918], [1.964, 3.762, 13.534], [0.062, 8.335, 11.026], [2.608, 6.528, 8.628], [10.288, 2.792, 10.479], [9.007, 10.452, 6.048], [2.198, 3.399, 15.038], [3.928, 4.64, 10.286], [7.731, 0.121, 10.04], [3.72, 10.15, 10.583], [3.49, 7.952, 6.508], [0.87, 5.697, 11.853], [7.438, 9.117, 10.547], [9.275, 0.576, 9.788], [5.604, 1.721, 17.087], [8.546, 9.016, 5.296], [0.643, 2.948, 12.927], [6.987, 0.029, 8.648], [0.841, 7.789, 7.152], [8.214, 6.169, 5.526], [1.482, 3.083, 5.921], [4.51, 8.367, 13.383], [4.991, 7.281, 12.335], [6.249, 7.796, 6.215], [5.566, 3.624, 7.17], [2.6, 5.082, 9.421], [6.63, 7.379, 12.287], [1.461, 0.976, 9.538], [2.477, 4.132, 6.69], [10.492, 2.224, 7.865], [7.71, 3.663, 10.192], [4.319, 7.576, 10.878], [2.407, 8.896, 9.173], [1.63, 5.336, 13.234], [5.664, 2.043, 7.483], [4.088, 3.887, 6.542], [4.992, 8.235, 8.542], [2.095, 10.156, 10.191], [6.736, 4.058, 6.122], [1.466, 4.992, 10.543], [9.41, 3.754, 5.939], [3.579, 0.292, 22.69], [9.122, 0.304, 20.549], [2.166, 5.548, 23.175], [1.788, 8.492, 14.263], [2.375, 9.018, 21.03], [8.787, 2.05, 24.655], [8.789, 9.046, 24.656], [3.015, 1.912, 17.397], [1.051, 0.299, 22.89], [6.302, 3.8, 22.89], [0.729, 9.049, 24.702], [6.32, 5.464, 19.332], [10.083, 0.298, 24.282], [2.87, 1.992, 21.03], [4.538, 7.028, 15.561], [2.167, 9.048, 23.175], [10.117, 5.418, 20.588], [8.788, 5.55, 24.657], [5.326, 3.444, 19.551], [8.946, 3.706, 20.608], [7.574, 2.011, 20.972], [5.233, 0.681, 19.394], [2.373, 5.566, 21.075], [10.457, 10.462, 18.733], [3.797, 7.275, 20.622], [6.723, 2.099, 18.783], [8.83, 7.293, 22.698], [3.537, 9.046, 24.648], [8.831, 0.294, 22.699], [0.728, 2.049, 24.703], [1.172, 8.955, 19.318], [5.014, 7.346, 18.932], [1.081, 5.583, 19.241], [6.303, 0.301, 22.89], [3.578, 3.796, 22.692], [1.05, 3.798, 22.887], [4.83, 7.298, 24.277], [7.642, 5.599, 21.082], [7.419, 9.049, 23.183], [2.165, 2.049, 23.174], [7.703, 9.064, 21.015], [5.976, 2.049, 24.703], [4.893, 5.585, 20.775], [7.748, 3.975, 19.026], [10.06, 2.098, 20.37], [4.83, 0.297, 24.275], [10.083, 3.798, 24.281], [1.74, 3.425, 17.074], [7.854, 0.188, 18.924], [1.052, 7.298, 22.889], [6.304, 7.3, 22.892], [3.646, 3.837, 20.55], [4.83, 3.798, 24.276], [5.977, 5.548, 24.704], [7.549, 7.299, 19.079], [6.35, 9.034, 19.263], [3.825, 10.411, 15.517], [7.417, 2.05, 23.182], [3.536, 2.046, 24.645], [3.537, 5.55, 24.647], [0.73, 5.547, 24.702], [10.083, 7.298, 24.281], [2.744, 8.231, 16.811], [8.985, 7.303, 20.519], [3.58, 7.294, 22.69], [4.965, 9.007, 20.791], [10.242, 9.048, 20.805], [8.828, 3.797, 22.699], [7.418, 5.549, 23.184], [5.977, 9.051, 24.703], [3.708, 0.176, 20.578], [2.373, 3.964, 19.047], [2.493, 7.15, 19.048], [5.373, 5.354, 17.539], [3.388, 8.595, 15.035], [6.807, 9.719, 14.895], [9.267, 10.184, 15.961], [10.446, 7.372, 18.912], [3.921, 6.638, 17.305], [4.669, 5.693, 12.611], [0.93, 0.554, 14.336], [9.485, 0.89, 17.285], [0.062, 7.077, 15.958], [4.236, 0.478, 17.371], [1.083, 7.246, 11.59], [0.23, 4.61, 17.766], [5.418, 3.859, 15.311], [2.649, 5.374, 16.891], [0.357, 1.961, 16.65], [8.108, 2.132, 17.255], [5.562, 9.468, 17.465], [2.888, 10.161, 18.792]]}, "structure_after_r2SCAN": {"cell_angstrom": [10.5, 10.5, 30.0], "elements": "O O O Si O O Si O O Si Si Si O O Si Si O Si O Si O Si Si Si O O Si O Si O O O Si Si O O Si O O Si O O Si O O O O O O O O O O Si O Si Si O O Si O O O O O O O O Si O O O O Hf Hf O O O O O O O O Hf Hf O O Hf O O O Hf O O O O Hf Hf O O O O Hf O Hf O O O Hf O Hf Hf O O O O O Hf Hf Hf O O O Hf Hf O O Hf O Hf O O O Hf O Hf O O O O Hf O Hf O O O Ta Rb O O Ta O Rb Ta Rb Ta O O Rb O O O O O", "tags": "01101111001111000100001000001101110101111011110100001100111001111000101021211221222121121211111111222211122221221211122112212211122222112112221111111111111111111111", "positions_angstrom": [[9.99, 1.163, 5.493], [7.009, 1.165, 11.005], [8.423, 2.785, 12.441], [6.334, 0.602, 7.283], [10.206, 8.222, 9.459], [9.894, 4.913, 11.996], [9.9, 3.278, 11.936], [0.926, 9.613, 11.291], [8.33, 4.993, 7.986], [7.31, 4.896, 9.25], [10.459, 1.602, 9.368], [3.956, 8.633, 9.768], [9.143, 7.811, 11.748], [3.27, 3.265, 12.565], [10.016, 8.405, 7.874], [2.273, 7.023, 7.103], [2.165, 5.665, 6.205], [7.646, 7.583, 11.115], [5.89, 4.426, 8.569], [10.462, 2.546, 6.282], [2.137, 4.033, 8.274], [7.879, 7.685, 6.06], [4.362, 4.188, 11.789], [8.198, 4.75, 6.369], [9.816, 9.944, 7.373], [5.176, 10.099, 6.731], [4.969, 8.501, 6.953], [7.59, 0.715, 6.264], [7.168, 2.727, 11.39], [7.426, 6.314, 10.074], [8.616, 7.689, 7.497], [5.751, 3.316, 11.871], [1.942, 3.5, 13.518], [0.055, 8.236, 11.041], [2.608, 6.528, 8.628], [10.253, 2.775, 10.442], [9.007, 10.452, 6.048], [2.14, 2.973, 14.984], [3.905, 4.557, 10.26], [7.731, 0.081, 10.042], [3.701, 10.108, 10.604], [3.49, 7.952, 6.508], [0.881, 5.588, 11.926], [7.422, 9.082, 10.538], [9.275, 0.528, 9.777], [5.515, 0.769, 17.276], [8.546, 9.016, 5.296], [0.608, 2.73, 12.882], [6.987, 0.029, 8.648], [0.841, 7.789, 7.152], [8.214, 6.169, 5.526], [1.482, 3.083, 5.921], [4.355, 8.114, 13.473], [4.934, 7.169, 12.356], [6.249, 7.796, 6.215], [5.566, 3.624, 7.17], [2.589, 5.07, 9.435], [6.571, 7.349, 12.292], [1.435, 0.922, 9.553], [2.477, 4.132, 6.69], [10.492, 2.224, 7.865], [7.698, 3.64, 10.166], [4.311, 7.532, 10.877], [2.413, 8.871, 9.161], [1.636, 5.104, 13.275], [5.664, 2.043, 7.483], [4.088, 3.887, 6.542], [4.992, 8.235, 8.542], [2.08, 10.104, 10.206], [6.736, 4.058, 6.122], [1.455, 4.978, 10.552], [9.41, 3.754, 5.939], [3.27, -0.507, 22.902], [8.756, -0.467, 20.766], [1.857, 4.749, 23.387], [1.637, 7.89, 14.397], [2.061, 8.279, 21.26], [8.478, 1.251, 24.866], [8.48, 8.247, 24.867], [2.955, 1.297, 17.444], [0.742, -0.5, 23.101], [5.993, 3.001, 23.102], [0.42, 8.25, 24.913], [6.081, 4.647, 19.561], [9.774, -0.501, 24.494], [2.57, 1.23, 21.21], [4.693, 6.526, 15.507], [1.858, 8.249, 23.387], [9.809, 4.589, 20.663], [8.479, 4.751, 24.869], [5.004, 2.721, 19.594], [8.673, 2.906, 20.855], [7.264, 1.219, 21.175], [4.864, -0.026, 19.603], [2.07, 4.772, 21.244], [10.13, 9.71, 18.856], [3.471, 6.458, 20.814], [6.485, 1.286, 19.017], [8.522, 6.494, 22.909], [3.228, 8.247, 24.86], [8.522, -0.505, 22.91], [0.42, 1.25, 24.914], [0.839, 8.213, 19.593], [4.709, 6.434, 19.148], [0.81, 4.912, 19.386], [5.994, -0.498, 23.101], [3.269, 2.997, 22.903], [0.741, 2.999, 23.099], [4.522, 6.499, 24.488], [7.349, 4.802, 21.272], [7.11, 8.251, 23.394], [1.856, 1.251, 23.386], [7.383, 8.234, 21.262], [5.668, 1.25, 24.915], [4.595, 4.768, 21.0], [7.494, 3.14, 19.258], [9.763, 1.291, 20.579], [4.521, -0.501, 24.487], [9.774, 2.999, 24.493], [1.762, 2.935, 17.1], [7.408, -0.654, 19.237], [0.743, 6.499, 23.1], [5.995, 6.501, 23.103], [3.334, 3.073, 20.71], [4.522, 2.999, 24.488], [5.668, 4.749, 24.916], [7.255, 6.537, 19.333], [6.055, 8.22, 19.516], [3.54, 9.693, 15.783], [7.108, 1.251, 23.393], [3.227, 1.248, 24.857], [3.229, 4.751, 24.858], [0.422, 4.748, 24.913], [9.774, 6.499, 24.492], [2.683, 7.227, 16.849], [8.679, 6.531, 20.743], [3.271, 6.495, 22.902], [4.62, 8.205, 20.961], [9.913, 8.327, 21.041], [8.519, 2.998, 22.91], [7.109, 4.75, 23.395], [5.668, 8.252, 24.914], [3.371, -0.598, 20.803], [2.076, 3.259, 19.166], [2.101, 6.494, 19.318], [5.766, 4.838, 17.554], [3.24, 7.919, 15.175], [6.645, 9.093, 15.393], [9.277, 9.68, 15.963], [10.094, 6.668, 19.16], [4.216, 5.939, 17.255], [4.629, 5.581, 12.557], [1.002, 0.132, 14.354], [9.524, 0.283, 17.376], [-0.254, 6.755, 16.153], [3.964, -0.257, 17.643], [1.044, 7.149, 11.668], [0.37, 4.309, 17.566], [5.181, 2.945, 15.617], [3.17, 4.464, 16.972], [0.314, 1.474, 16.776], [8.026, 1.293, 17.584], [5.161, 8.56, 17.714], [2.532, 9.475, 18.98]]}, "run_times": ["melt and quench of 2 cells with the learned potential PET-MAD, 64 runs (164 atoms): 2,657 to 6,683 s each on 4 vCPUs (AMD EPYC, Intel Xeon).", "r²SCAN relaxation, 128 runs (164 atoms): 102 to 1,099 s each on 16 vCPUs (AMD EPYC, Intel Xeon).", "HSE06 single point, 4 runs (164 atoms): 450 to 1,037 s each on 16 vCPUs (AMD EPYC, Intel Xeon)."]}